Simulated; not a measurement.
{"formula": "Ti12NiIn3", "space_group": "P4/mmm", "property": "magnetic ground state among collinear orders", "method": {"name": "r²SCAN", "program": "dft", "known_error": "On metals of V to Ni other than oxides and halides in our tests, it told rightly whether a magnet has a net moment or is an antiferromagnet in 82 of 96, made strong magnets' net moments 14% too large on average, and gave moments to 13 of 22 that have no magnetic order. Its competing phases and elements may have used any of our builds. Put on one zero, their energies agreed within 0.13 meV per atom in nine of ten, but about one magnetic run in fifty ended in another state."}, "notes": ["The moments are spins alone, and a site's is that within a sphere whose radius is about 0.4 of its atom's shortest bond.", "A label such as Ti1 counts that element's sites, in the structure's order.", "The polarisation is averaged over about 0.1 eV.", "Moments that are too large can reverse the polarisation's sign, as they do in iron.", "In our tests r²SCAN made most magnetic metals' net moments too large, a few by over half. A weak moment can be several times too large, and even a large one may not be real."], "caution": "Some of these results are doubtful; see the notes after them.", "structure": {"cell": {"a": 4.235, "c": 15.889}, "sites": [["Ti", "1a", 0, 0, 0], ["Ti", "1b", 0, 0, 0.5], ["Ti", "2g", 0, 0, 0.2358], ["Ti", "4i", 0, 0.5, 0.1071], ["Ti", "4i", 0, 0.5, 0.3683], ["Ni", "1c", 0.5, 0.5, 0], ["In", "1d", 0.5, 0.5, 0.5], ["In", "2h", 0.5, 0.5, 0.2389]], "relaxed_in": "r²SCAN", "starting_structure": "a calculated one from the Alexandria database"}, "values": {"magnetic_order": "ferromagnetic", "kind_of_order_is_decided_in_this_method": true, "net_moment_μB_per_formula_unit": 16.72, "magnetisation_T": 0.68, "site_moments_μB": {"Ti1": 1.06, "Ti2": 1.26, "Ti3": 1.24, "Ti4": 0.82, "Ti5": 1.2, "Ni": 0.47, "In1": -0.07, "In2": -0.06}, "spin_polarisation_at_fermi_level_percent": 48, "list_of_orders": [{"order": "parallel spins", "energy_meV_per_magnetic_atom": -23}, {"order": "spins opposed in none of the Ti1–Ti4 pairs at 2.71 Å, all of the Ti3–Ti4 pairs at 2.92 Å and none of the Ti2–Ti5 pairs at 2.95 Å (0.5 to 1.2 μB on Ti)", "energy_meV_per_magnetic_atom": -12.4}, {"order": "spins opposed in none of the Ti1–Ti4 pairs at 2.71 Å, half of the Ti3–Ti4 pairs at 2.92 Å and half of the Ti2–Ti5 pairs at 2.95 Å (0.4 to 1.2 μB on Ti)", "energy_meV_per_magnetic_atom": -8.7}, {"order": "spins opposed in none of the Ti1–Ti4 pairs at 2.71 Å, all of the Ti3–Ti4 pairs at 2.92 Å and all of the Ti2–Ti5 pairs at 2.95 Å (0.5 to 1.1 μB on Ti)", "energy_meV_per_magnetic_atom": 0}]}, "ground_state": {"method": "r²SCAN", "program": "dft", "energy_above_hull_meV_per_atom": 38}, "notes_on_the_results": {"notes": ["By their coarse meshes of k-points, the list's energies can be several meV off.", "This is the lowest state found from 86 collinear starts. The list's distances and energies, per Ti, are from rougher runs with fewer k-points, on the structure relaxed from parallel spins. With the two compared states relaxed and with the full k-points, the best other state lies 13.8 meV per Ti higher. The list leaves out further states."]}}